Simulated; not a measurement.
{"formula": "Cr2P3O10", "space_group": "P2_1/m", "property": "band gap", "method": {"name": "HSE06, without phonons or spin–orbit coupling", "program": "dft", "known_error": "In our tests on 44 magnetic insulators of 3d metals, HSE06 missed the measured gap, mostly an edge of absorption, by 0.7 eV on average, and was usually too wide."}, "notes": ["Whether the gap is direct is judged in the zone of the magnetic cell, which is twice as large as the crystal's primitive cell and folds its bands.", "HSE06 can hold up moments and open a false gap in a compound that is really a metal, as many with one d electron or a mixed valence are.", "The remaining notes are on the crystal's structure and ground state.", "r²SCAN+U can choose the wrong magnetic order, or give one to a crystal that really has none."], "caution": "The crystal's structure or ground state is in some doubt; see the notes after the results.", "values": {"band_gap_eV": 0.3, "gap_type": "indirect, but nearly direct", "least_direct_gap_eV": 0.32, "sizes_of_the_largest_moments_within_atomic_spheres_μB": {"Cr": 2.78}}, "structure": {"cell": {"a": 4.661, "b": 8.385, "c": 8.953, "beta": 98.6}, "sites": [["Cr", "4f", 0.0556, 0.0694, 0.3264], ["P", "2e", 0.326, 0.25, 0.8114], ["P", "2e", 0.4782, 0.25, 0.142], ["P", "2e", 0.6053, 0.25, 0.534], ["O", "2e", 0.2952, 0.25, 0.4442], ["O", "2e", 0.5269, 0.25, 0.9681], ["O", "2e", 0.5767, 0.25, 0.707], ["O", "2e", 0.7951, 0.25, 0.225], ["O", "4f", 0.1577, 0.0993, 0.7889], ["O", "4f", 0.2298, 0.5972, 0.493], ["O", "4f", 0.3252, 0.0974, 0.1721]], "relaxed_in": "r²SCAN+U (U = 1 eV on Cr)", "starting_structure": "a calculated one from the Materials Project"}, "ground_state": {"method": "r²SCAN+U", "program": "dft", "energy_above_hull_meV_per_atom": 62, "band_gap_eV": 0.0, "magnetic_order": "antiferromagnetic"}, "notes_on_the_results": {"notes": ["The remaining notes are on the crystal's structure and ground state.", "The ground state's Fermi level lies about 0.2 eV above a gap of about 1.9 eV, with 4 electrons between them for every 60 atoms, and about 0.3 eV below a gap of about 0.7 eV, with 4 holes between them for every 60 atoms.", "The crystal comes out as a metal with its U, which suits insulators: a U favours moments, and an order of charges or orbitals that would open a gap can be missed."]}, "run_times": {"this_property": ["HSE06 single point with band energies, 3 runs (60 atoms, 18 k-points, spin-polarised): from 81 s (bands at 8 k-points) to 94 s (bands at 6 k-points) on 32 vCPUs (AMD EPYC), summing to 4.3 min.", "PBEsol+U single point, 2 runs (60 atoms, 6 k-points, spin-polarised): 20 to 28 s each on 4 vCPUs (AMD EPYC).", "PBEsol+U search for the lowest filling of the orbitals (60 atoms, 6 k-points, spin-polarised, light settings): 74 s on 16 vCPUs (AMD EPYC).", "Together these used 2.7 vCPU-hours."]}}